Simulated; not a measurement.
{"formula": "La2Cu2AsO2S", "space_group": "P4mm", "property": "Bader charges", "method": {"name": "r²SCAN, with Bader's analysis of the density", "program": "our DFT code", "known_error": "In our tests on over 100 crystals, our DFT code's and VASP's mean charges of an element differed by 0.01 e in the median, and by about 0.3 e at most, in perchlorates, where our DFT code's match a calculation with all the electrons."}, "notes": ["A Bader charge is not an oxidation state: in a salt it's usually smaller, and in an alloy it also counts how the atoms share the space.", "Our own script averages the atoms' charges, and gives any maximum of the density on a bond between two like atoms of a non-metal or metalloid to those atoms.", "Electrons between the atoms, as in an electride, count as an atom's unless the density has a maximum there."], "structure": {"cell": {"a": 3.985, "c": 8.876}, "sites": [["La", "1a", 0, 0, 0], ["La", "1b", 0.5, 0.5, 0.2848], ["Cu", "2c", 0.5, 0, 0.6516], ["As", "1a", 0, 0, 0.4945], ["O", "2c", 0.5, 0, 0.142], ["S", "1b", 0.5, 0.5, 0.813]], "relaxed_in": "r²SCAN", "starting_structure": "a calculated one from the Open Quantum Materials Database"}, "values": {"mean_charges_e": {"La": 2.02, "Cu": 0.32, "As": -0.88, "O": -1.34, "S": -1.13}, "mean_basin_volumes_Å3": {"La": 19.3, "Cu": 13.6, "As": 25.6, "O": 12.9, "S": 23.7}}, "ground_state": {"method": "r²SCAN", "program": "our DFT code", "energy_above_hull_meV_per_atom": 77, "magnetic_order": "none"}, "run_times": {"this_property": ["Our DFT code, r²SCAN single point with Bader charges (8 atoms, 648 k-points): 45 s on 4 vCPUs (Intel Xeon)."]}}